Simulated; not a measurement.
{"formula": "Mg2NiO3", "space_group": "P-3m1", "property": "lattice thermal conductivity", "of": {"temperature_K": 300}, "method": {"name": "the phonons' Boltzmann equation with three-phonon, four-phonon and isotope scattering but none by spins, and wave-like tunnelling between branches, on forces from r²SCAN+U", "program": "The DFT code, phono3py 4.13 and FourPhonon 1.3, with our own scripts for the force constants", "known_error": "In our test of r²SCAN near 300 K on 44 crystals that are bonded in three dimensions, it lay typically 13% above single crystals' measured values and 50% above polycrystals', and one in ten was off by a factor of 2. None of those was a metal or a magnet, or held hydrogen."}, "notes": ["The conductivity is a mean over directions, for the perfect lattice as it is at 0 K, whether or not that survives to this temperature.", "The force constants were fitted to the forces in 124 randomly displaced supercells, with Born charges found by perturbation theory with PBEsol+U, on the crystal as relaxed in that, with a U of 6.2 eV on Ni.", "The forces are those of the ferromagnetic state that was calculated, at 0 K. Heat that the spins carry is left out, and so is their scattering of phonons. That scattering would lower the lattice's part, above all where the spins are disordered. In our test at 300 K, MnF₂, MnO and MnTe, and NiO and Fe₂O₃ with a U, came out at 0.7 to 1.4 times their measured conductivities, but Cr₂O₃ at 3.4 times.", "The strongest bonds set the cubic forces' share, which says little of a loosely held atom.", "The carriers' medians are weighted by the heat that each mode carries, and that of the free path needn't be the product of the other two. These medians follow whichever modes still carry the heat, so more scattering can raise them.", "Branches are counted from the lowest at each wavevector.", "The phonons' mesh has 2,023 wavevectors, and a listed mode's share of the heat is that of all its equivalent wavevectors together. The modes nearest Γ also stand for the longer waves that the mesh misses, so their shares, and those of the lowest frequencies, depend on the mesh.", "Tunnelling between branches is in the conductivity, and is left out of the shares of the heat and of the medians.", "The grains' walls are taken to scatter every phonon. The values by axis within one grain include tunnelling.", "The crystal is taken as perfectly ordered, and any mixing of its elements on one kind of site, as in a solid solution, would usually lower the conductivity, and greatly if their masses differ widely.", "An element's sites are numbered in the order in which the structure lists them.", "The heat capacity and the diffusivity too are the vibrations' alone.", "Wavevectors q are in the reciprocal axes of the conventional cell.", "The remaining notes are on the crystal's structure and ground state.", "In our tests on oxides of divalent Mn or Ni, the gap in r²SCAN with a U was mostly too narrow, by up to 1.8 eV.", "r²SCAN+U can choose the wrong magnetic order, or give one to a crystal that really has none."], "caution": "The crystal's structure or ground state is in some doubt; see the notes after the results.", "values": {"conductivity_W_per_m_K": 25, "conductivity_by_axis_W_per_m_K": {"a": 28, "b": 28, "c": 19}, "isotopically_pure_conductivity_W_per_m_K": 27, "conductivity_in_100_nm_grains_W_per_m_K": 15, "conductivity_by_axis_within_one_100_nm_grain_W_per_m_K": {"a": 18, "b": 18, "c": 9.1}, "frequency_below_which_heat_is_carried_in_100_nm_grains_cm-1": {"50%": 208, "90%": 403}, "percent_of_heat_by_the_lowest_three_branches_in_100_nm_grains": 50, "lattice_thermal_diffusivity_mm2_per_s": 7.3, "isochoric_heat_capacity_MJ_per_m3_K": 3.4, "heat_carriers": {"median_free_path_nm": 41, "median_speed_km_per_s": 4.7, "median_lifetime_ps": 8.2, "percent_of_heat_capacity_that_carries_half_the_heat": 1.2}, "frequency_below_which_heat_is_carried_cm-1": {"50%": 123, "90%": 347}, "percent_of_heat_by_frequency_cm-1": {"0 to 50": 3, "50 to 100": 37, "100 to 150": 16, "150 to 200": 10, "200 to 250": 7, "250 to 300": 8, "300 to 350": 9, "350 to 400": 3, "400 to 450": 3, "over 450": 3}, "percent_of_heat_by_branch": {"1": 17, "2": 30, "3": 21, "4": 5, "5": 5, "6": 4, "7 to 18": 18}, "modes_that_carry_the_most_heat": [{"branch": 1, "at": "q = (1/17, 0, 1/7)", "equivalent_wavevectors": 6, "frequency_cm-1": 53, "speed_km_per_s": 5.1, "lifetime_ps": 140, "percent_of_heat": 5.3}, {"branch": 2, "at": "q = (1/17, 0, 1/7)", "equivalent_wavevectors": 6, "frequency_cm-1": 53, "speed_km_per_s": 5.1, "lifetime_ps": 130, "percent_of_heat": 4.9}, {"branch": 3, "at": "q = (1/17, 0, 0)", "equivalent_wavevectors": 6, "frequency_cm-1": 65, "speed_km_per_s": 8.4, "lifetime_ps": 38, "percent_of_heat": 4.5}, {"branch": 3, "at": "q = (0, 0, 1/7)", "equivalent_wavevectors": 2, "frequency_cm-1": 57, "speed_km_per_s": 8.6, "lifetime_ps": 110, "percent_of_heat": 4.2}, {"branch": 2, "at": "q = (1/17, 1/17, 0)", "equivalent_wavevectors": 6, "frequency_cm-1": 70, "speed_km_per_s": 5.2, "lifetime_ps": 88, "percent_of_heat": 2.9}, {"branch": 3, "at": "q = (0, 1/17, 1/7)", "equivalent_wavevectors": 6, "frequency_cm-1": 86, "speed_km_per_s": 8.2, "lifetime_ps": 23, "percent_of_heat": 2.2}, {"branch": 2, "at": "q = (0, 1/17, 1/7)", "equivalent_wavevectors": 6, "frequency_cm-1": 52, "speed_km_per_s": 5.1, "lifetime_ps": 55, "percent_of_heat": 2.0}, {"branch": 2, "at": "q = (1/17, 0, 0)", "equivalent_wavevectors": 6, "frequency_cm-1": 39, "speed_km_per_s": 5.1, "lifetime_ps": 43, "percent_of_heat": 1.9}], "heat_capacity_weighted_anharmonic_linewidth_percent_of_frequency": 0.94, "cubic_forces_at_classical_thermal_displacements_percent_of_harmonic": 15, "four_phonon_percent_of_heat_carrying_phonons_scattering": 6, "tunnelling_percent_of_conductivity": 1}, "structure": {"cell": {"a": 2.975, "c": 7.231}, "sites": [["Mg", "2d", "1/3", "2/3", 0.3321], ["Ni", "1a", 0, 0, 0], ["O", "1b", 0, 0, 0.5], ["O", "2d", "1/3", "2/3", 0.8319]], "relaxed_in": "r²SCAN+U (U = 2.4 eV on Ni)", "starting_structure": "a calculated one from the Open Quantum Materials Database"}, "ground_state": {"method": "r²SCAN+U", "program": "dft", "energy_above_hull_meV_per_atom": 12, "magnetic_order": "ferromagnetic", "kind_of_order_is_decided_in_this_method": false}, "notes_on_the_results": {"notes": ["The conductivity would be 7% higher without four-phonon scattering, and 1% lower in the relaxation-time approximation.", "Our own correction for the longest sound waves, which phono3py's mesh samples poorly, gives 11% of the conductivity.", "By the fitted force constants, the lowest optical mode at Γ is 194 cm⁻¹, moving the atoms mostly perpendicular to c, with 51% of its kinetic energy on Ni, 33% on Mg and 15% on O (15% on O1); and the lowest mode of the waves that double the cell, at A, is 103 cm⁻¹, moving the atoms mostly perpendicular to c, with 69% of its kinetic energy on Ni, 20% on O (20% on O2) and 11% on Mg. A mode can be low because its atoms are heavy, so these shares needn't show which atom is held most loosely.", "A separate calculation of its harmonic spectrum, by frozen waves, found no imaginary mode at its own wavevectors.", "The remaining notes are on the crystal's structure and ground state.", "Another structure of this formula, one from OQMD in space group Immm, lies 9 meV per atom below the crystal.", "The magnetic order is undecided, since the lowest states are too close to rank with confidence.", "The gap depends on the order: in r²SCAN+U and on the same k-points, another state, with opposed spins and no net moment, has a gap that is 0.08 eV wider."]}, "run_times": {"this_property": ["Drawing of randomly displaced supercells: 1 s on 4 vCPUs (AMD EPYC).", "r²SCAN+U single point, 106 runs (spin-polarised): from 9 s (18 atoms, 18 k-points) to 29 s (30 atoms, 12 k-points) on 4 vCPUs (AMD EPYC), summing to 30 min.", "r²SCAN+U single point, 22 runs (30 atoms, spin-polarised): from 9 s (20 k-points) to 18 s (36 k-points) on 16 vCPUs (AMD EPYC), summing to 4.2 min.", "PBEsol+U single point, 2 runs (6 atoms, spin-polarised): 6 s (243 k-points) and 8 s (735 k-points) on 4 vCPUs (AMD EPYC).", "PBEsol+U relaxation (6 atoms, 243 k-points, spin-polarised, 6 steps): 9 s on 4 vCPUs (AMD EPYC).", "PBEsol+U single point with band energies, 3 runs (6 atoms, 735 k-points, spin-polarised): from 6 s (bands at 7 k-points) to 10 s (bands at 140 k-points) on 4 vCPUs (AMD EPYC), summing to 23 s.", "PBEsol+U DFPT permittivity and Born charges with their ground state (6 atoms, 243 k-points, further k-points of its own for the field's response, spin-polarised): 17 s on 4 vCPUs (AMD EPYC).", "phono3py and FourPhonon, phonon Boltzmann transport with three-phonon scattering and randomly sampled four-phonon processes, after a fit of force constants to given forces (6 atoms, 2,023 three-phonon q-points): 7.3 min on 16 vCPUs (AMD EPYC).", "Together these used 5.1 vCPU-hours."]}}